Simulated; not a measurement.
{"material": "RuAl(110) on SrO(110) (rock salt structure)", "family": "metal films on oxides and halides", "design": {"metal": "RuAl(110)", "substrate": "SrO(110)"}, "interface": "RuAl(110) on SrO(110) (rock salt structure)", "metal_structure": "caesium chloride", "model": "A clean film on a clean face, at 0 K. It is strained to a common cell with at least six of its atoms to a layer, and never to a smaller one or a multiple of that, even where the two lattices match, so it usually meets the face at many different sites. The work of adhesion is the work to part them, or twice the metal's surface energy if that is less. The contact angle follows from it by the Young–Dupré equation.", "method": "r²SCAN+rVV10 with PAW at 450 eV, in the DFT code. The learned potential PET-MAD searched for the face's reconstruction and the film's placing, and DFT relaxed the lowest that it found, with the ceramic's lower half held and the film's outer layers rigid. There is no dipole correction. Each material's crystal and surface energy, and an insulator's band edges, were calculated once beforehand, and aren't among this design's timed runs.", "check_against_measurements": {"summary": "The work of adhesion was compared with published wetting, mostly read at second hand (Harding 1970, Ogino 1973, Li 1992, Gladkikh 2015, and others). Nearly all is of liquid drops, whose works were divided by 0.78, the median ratio of the liquids' measured tensions to the calculated surface energies. On 46 pairs, changes were 0.73 J/m² off, against 0.84 for predicting none, but changes of substrate alone were no better than predicting none, and Fe, Co and Ni on silica came out about 1 J/m² too low. So the least change is supported only for a change of metal. A single contact angle, fitted to all pairs, does better, at 0.60. Pairs that reacted in the laboratory were left out, though some are allowed here, such as Ti on MgO. The angle was not scored, and the height and the barrier are unchecked. Three pairs that were found later, on Y₂O₃ and BaTiO₃, were missed by 0.4 to 0.6 J/m², and leave those figures nearly as they are. Only 16 of the listed crystals were compared, so the rest are unchecked, as are films of Sb, Bi and compounds.", "properties": {"work of adhesion": {"bar": "missed, with an error in a change of 0.73 J/m² where at most 0.45 was allowed, and 73% of signs right where 80% were needed", "least_change_taken_as_resolved": "0.8 J/m²"}}, "failed": {"a work of adhesion's change between two substrates": "an error in a change of 0.68 J/m², against a bar of 0.45 and 0.60 for predicting no change"}}, "warnings": ["The film is perfectly ordered, and none of its elements is let gather at a face. Its contact angle is only formal."], "work_of_adhesion_J_per_m2": 1.51, "work_to_part_J_per_m2": 1.51, "work_to_part_before_sides_relax_J_per_m2": 2.26, "work_to_part_by_PET_MAD_J_per_m2": 1.2, "given_back_as_sides_relax_J_per_m2": {"film": 0.58, "ceramic": 0.17}, "contact_angle_degrees": 116, "metal_surface_energy_J_per_m2": 2.7, "ceramic_surface_energy_mean_of_both_faces_J_per_m2": 1.51, "first_layer_above_highest_ceramic_atom_angstrom": 2.3, "first_layer_to_nearest_ceramic_atom": {"Al–O": {"least_angstrom": 1.88, "mean_angstrom": 2.97, "film_atoms": 3, "film_atoms_near_the_least": 1, "near_means_within_angstrom": 0.35}, "Al–Sr": {"least_angstrom": 2.89, "mean_angstrom": 3.17, "film_atoms": 3, "film_atoms_near_the_least": 2, "near_means_within_angstrom": 0.35}, "Ru–O": {"least_angstrom": 2.21, "mean_angstrom": 3.0, "film_atoms": 3, "film_atoms_near_the_least": 1, "near_means_within_angstrom": 0.35}, "Ru–Sr": {"least_angstrom": 2.81, "mean_angstrom": 3.14, "film_atoms": 3, "film_atoms_near_the_least": 1, "near_means_within_angstrom": 0.35}}, "in_the_top_angstrom_of_a_cell_of_the_bare_face": "1 Sr and 1 O", "area_angstrom2": 37.4, "film_principal_strains": [-0.0031, -0.0031], "angle_as_laid_between_film_shortest_in_plane_bond_and_face_shortest_repeat_degrees": 19.5, "k_mesh": [5, 4, 1], "electron_barrier_with_HSE06_edges_eV": 1.65, "ceramic_HSE06_gap_on_its_mesh_eV": 4.79, "barrier_range_over_the_middle_atoms_eV": 0.52, "barrier_definition": "The bulk's HSE06 conduction edge, lined up on the electrostatic potential at the slab's middle atoms, less the slab's r²SCAN+rVV10 Fermi level. The range is the span of those atoms' line-ups. That span is between single sites of a thin, relaxed slab, and isn't the mean's error. In 173 test designs the innermost atoms alone moved the mean by at most about 0.25 eV.", "bulk_HSE06_and_r2SCAN_edges_seconds_on_16_CPUs": 6, "crystals": ["RuAl is indexed in Pm-3m, with a = 2.977 Å, as DFT relaxed it. It started from the Crystallography Open Database's entry 1527371, which PET-MAD relaxed first."], "structure_relaxed_by_PET_MAD": {"cell_angstrom": [[0.0, 5.14, 0.0], [-7.269, 0.0, 0.0], [0.0, 0.0, 26.94]], "elements": ["O", "O", "Sr", "Sr", "O", "O", "Sr", "Sr", "O", "O", "Sr", "Sr", "O", "O", "Sr", "Sr", "O", "O", "Sr", "Sr", "Al", "Al", "Al", "Ru", "Ru", "Ru", "Al", "Al", "Al", "Ru", "Ru", "Ru", "Al", "Al", "Al", "Ru", "Ru", "Ru", "Al", "Al", "Al", "Ru", "Ru", "Ru"], "positions_angstrom": [[-3.635, 2.57, 5.587], [-0.0, 2.57, 5.587], [-3.636, 5.14, 5.5], [-0.001, 5.14, 5.5], [-1.818, 5.14, 7.137], [-5.453, 5.14, 7.137], [-1.818, 2.57, 7.178], [-5.453, 2.57, 7.178], [-3.635, 2.57, 9.046], [0.0, 2.57, 9.046], [-3.635, 0.0, 9.046], [0.0, 0.0, 9.046], [-1.812, 0.007, 10.822], [-5.46, -0.002, 10.854], [-1.823, 2.579, 10.858], [-5.446, 2.569, 10.916], [-3.568, 2.725, 12.637], [-0.108, 2.394, 12.776], [-3.62, 0.102, 12.515], [-0.008, -0.102, 12.558], [-3.19, 0.48, 15.343], [-0.715, 2.329, 14.554], [-5.592, 3.916, 15.235], [-3.268, 2.973, 14.753], [-0.822, -0.32, 15.23], [-5.618, 1.296, 15.137], [-4.387, 2.213, 17.19], [-2.013, 3.886, 17.216], [-6.813, 0.49, 17.258], [-1.953, 1.377, 17.232], [-6.863, 3.039, 17.187], [-4.408, -0.381, 17.27], [-3.195, 0.487, 19.335], [-0.772, 2.2, 19.335], [-5.618, 3.914, 19.335], [-3.195, 3.057, 19.335], [-0.772, -0.37, 19.335], [-5.618, 1.344, 19.335], [-4.406, 2.2, 21.44], [-1.983, 3.914, 21.44], [-6.83, 0.487, 21.44], [-1.983, 1.344, 21.44], [-6.829, 3.057, 21.44], [-4.406, -0.37, 21.44]]}, "structure_relaxed_by_DFT": {"cell_angstrom": [[0.0, 5.14, 0.0], [-7.269, 0.0, 0.0], [0.0, 0.0, 26.94]], "elements": ["O", "O", "Sr", "Sr", "O", "O", "Sr", "Sr", "O", "O", "Sr", "Sr", "O", "O", "Sr", "Sr", "O", "O", "Sr", "Sr", "Al", "Al", "Al", "Ru", "Ru", "Ru", "Al", "Al", "Al", "Ru", "Ru", "Ru", "Al", "Al", "Al", "Ru", "Ru", "Ru", "Al", "Al", "Al", "Ru", "Ru", "Ru"], "positions_angstrom": [[-3.635, 2.57, 5.587], [-0.0, 2.57, 5.587], [-3.636, 5.14, 5.5], [-0.001, 5.14, 5.5], [-1.818, 5.14, 7.137], [-5.453, 5.14, 7.137], [-1.818, 2.57, 7.178], [-5.453, 2.57, 7.178], [-3.635, 2.57, 9.046], [0.0, 2.57, 9.046], [-3.635, 0.0, 9.046], [0.0, 0.0, 9.046], [-1.817, 0.015, 10.803], [-5.473, -0.002, 10.84], [-1.835, 2.581, 10.854], [-5.457, 2.572, 10.927], [-3.574, 2.743, 12.584], [-0.131, 2.406, 12.738], [-3.636, 0.112, 12.502], [-0.033, -0.1, 12.545], [-3.165, 0.462, 15.336], [-0.698, 2.361, 14.532], [-5.576, 3.898, 15.232], [-3.255, 2.975, 14.761], [-0.785, -0.28, 15.244], [-5.597, 1.273, 15.14], [-4.367, 2.199, 17.201], [-2.005, 3.87, 17.225], [-6.775, 0.469, 17.287], [-1.926, 1.355, 17.238], [-6.854, 3.02, 17.167], [-4.392, -0.392, 17.27], [-3.182, 0.478, 19.326], [-0.759, 2.191, 19.326], [-5.605, 3.905, 19.326], [-3.182, 3.048, 19.326], [-0.759, -0.379, 19.326], [-5.605, 1.335, 19.326], [-4.393, 2.191, 21.431], [-1.97, 3.905, 21.431], [-6.817, 0.478, 21.431], [-1.97, 1.335, 21.431], [-6.816, 3.048, 21.431], [-4.393, -0.379, 21.431]]}, "run_times": ["search of a film's placings with PET-MAD (44 atoms): 26 s on 16 vCPUs (AMD EPYC).", "r²SCAN+rVV10 relaxation of a slab, 5 runs (20 to 44 atoms): 14 to 158 s each on 16 vCPUs (AMD EPYC).", "r²SCAN+rVV10 levels of a slab (44 atoms): 28 s on 16 vCPUs (AMD EPYC)."]}